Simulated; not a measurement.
{"fragment": "ZrBr3", "formula": "ZrBr3", "face": "D0₂₃-ZrAl₃(110)", "about": "Part of a network of reactions for the thermal atomic layer deposition of ZrAl3 on itself. The slab was cut from the crystal at rev-vdW-DF2's lattice (a = 4.007, c = 17.296 Å), and is 8.6 Å thick, with its lowest 57% of atoms held and Al outermost. In rev-vdW-DF2 it had the lowest surface energy of 26 endings of 5 low-index faces that aren't polar, each in its smallest cell, at chemical potentials midway between those of the film's equilibria with its two neighbouring solids. In rev-vdW-DF2's tests of this slab with Cl, CO and an adatom, a finer k-mesh than the energies' moved an energy of adsorption by up to 0.03 eV (1.9%), a wider cell (where the site was the same) by 0.01 eV (0.7%), and more held layers by 0.05 eV (3.6%), where the percentages are of those energies' mean size. The film is taken to be this form of the crystal, though it may grow in another, or be amorphous.", "method": "Plane-wave PAW DFT. rev-vdW-DF2 made the structures and vibrations, from starts that learned potentials proposed, and r²SCAN+rVV10, optB88-vdW and RPBE are single points on those structures. optB88-vdW is close kin to rev-vdW-DF2, so their agreement shows little, and RPBE has no dispersion, so it binds large fragments too weakly. A star marks what is adsorbed. Each fragment is alone in its cell on a clean face, where a film that grows is crowded and rough. Energies are electronic, with no zero-point energy unless they say so. The slab is Al66Zr18, with its lowest 48 atoms held, in a cell of 1.47 nm² by 25 Å, with a dipole correction. Its k-mesh is 2×2 shifted for structures and 3×3 shifted for energies, which are extrapolated from a Gaussian smearing of 0.2 eV. Each energy had a search for lower electronic states. rev-vdW-DF2's also tested for a magnet, and the other methods have spin only where it found one. Free molecules and solids were relaxed in rev-vdW-DF2 too, in cells and meshes of their own, and each method has one cutoff for them and the slab. Atoms count as bonded within 1.22 times the sum of their covalent radii plus 0.1 Å, and hollows of different stacking aren't told apart. Wavenumbers are with the slab held still, so by the reduced mass the stretch of a bond to one of its atoms is too low, by up to about half where that atom is much the lighter.", "search": "The learned potential PET-MAD relaxed 112 starts, which were made by docking it at random sites. It then tried 64 changes to the lowest. Another learned potential relaxed 144 more starts. DFT relaxed 5 of the proposed structures.", "known_errors": ["Against 9 binding energies of H, O and small molecules on Ru, Rh and Ir, derived from measurements, the mean absolute error was 0.33 eV (29% of the mean size) in rev-vdW-DF2, 0.49 (43%) in r²SCAN+rVV10, 0.33 (29%) in optB88-vdW and 0.29 (25%) in RPBE. In rev-vdW-DF2, all of them were too strong. RPBE's error is mostly that of NH₃ and two alkanes, which it binds too weakly or not at all. In rev-vdW-DF2, 7 differences between them of over 0.2 eV (0.61 on average) were 25% off, and 100% had the right sign. So rev-vdW-DF2 missed our pass mark (0.2 eV and 25%, with differences under 50% off and 85% right in sign). Trends between faces are barely tested. No measured case had a halogen, a precursor or a large ligand, or was on Mo or a compound.", "In all 26 whole reactions that were checked against tabulated enthalpies (of metal halides, carbonyls and RuO₄), all four methods put the way from the gaseous precursor to the film too far uphill, by a mean 1.6 to 1.9 eV a molecule (47% to 57% of the mean size). Their spread doesn't show this error, and how it's shared among the steps is unknown.", "A random 75 early fragments were searched again, about three times as hard and from another seed. In rev-vdW-DF2 that found a state over 0.1 eV lower (3% of a mean formation energy) in 6 of them, by at most 0.8 eV. The larger ones among them had had about 50 to 65 starts on PET-MAD, where later ones have 112."], "adsorption_energy_eV": {"reaction": "ZrBr3(g) → ZrBr3*", "unpaired_electrons_in_the_gas": 1, "rev-vdW-DF2": -3.09, "r²SCAN+rVV10": -3.05, "optB88-vdW": -3.04, "RPBE": -1.92, "range": "1.17 eV, 42% of their mean size (0.05 eV without RPBE)", "signs": "agree"}, "formation_energy_eV": {"reaction": "Zr(solid) + 3 HBr(g) → ZrBr3* + 1.5 H2(g)", "rev-vdW-DF2": -5.81, "r²SCAN+rVV10": -6.17, "optB88-vdW": -6.01, "RPBE": -4.88, "range": "1.29 eV, 23% of their mean size (0.36 eV without RPBE)", "signs": "agree"}, "desorption": {"about": "Whole, by detailed balance with an ideal gas, assuming that every collision sticks with no barrier, on 15 sites a nm². It may react sooner. The adsorbate's atoms vibrate harmonically on a rigid slab, with imaginary modes and those under 50 cm⁻¹ raised to that, which understates the entropy of what is loosely bound.", "°C": [200, 300, 400], "rev-vdW-DF2_zero_point_change_on_adsorbing_eV": 0.02, "free_energy_of_adsorption_at_10_Pa_eV": {"rev-vdW-DF2": [-1.68, -1.4, -1.12], "r²SCAN+rVV10": [-1.64, -1.36, -1.09], "optB88-vdW": [-1.63, -1.35, -1.07], "RPBE": [-0.51, -0.23, 0.05]}, "log10_rate_constant_per_s": {"rev-vdW-DF2": [-14.2, -8.7, -4.8], "r²SCAN+rVV10": [-13.8, -8.4, -4.6], "optB88-vdW": [-13.7, -8.3, -4.5], "RPBE": [-1.7, 1.6, 3.9], "range": [12.5, 10.3, 8.7], "range_without_RPBE": [0.5, 0.4, 0.3]}}, "in_rev-vdW-DF2": {"bonded": "Zr to 4 Al and 1 Zr; Br to 1 Al (×3)", "bonds_to_the_slab_Å": {"Zr1–Zr(s)": [2.98], "Zr1–Al(s)": [3.03, 3.1, 3.1, 3.12], "Br2–Al(s)": [2.59], "Br3–Al(s)": [2.85], "Br4–Al(s)": [2.61]}, "own_bonds_Å": {"Zr1–Br2": 2.67, "Zr1–Br3": 2.58, "Zr1–Br4": 2.68}, "bader_charge_e": -0.71, "bader_charges_e": {"Zr1": 1.33, "Br2": -0.7, "Br3": -0.64, "Br4": -0.69}, "work_function_eV": {"clean": 4.21, "with_it": 4.38}, "d_band_centre_of_the_bonded_atoms_when_clean_eV": 1.24, "largest_move_of_a_slab_atom_Å": 0.14, "wavenumbers_cm-1": "29 37 42 60 70 76 93 99 125 183 193 239", "poses_and_their_eV_above_it_on_the_structures_mesh": [["Zr to 5 Al; Br to 1 Al (×2)", -0.01], ["Zr to 4 Al and 1 Zr; Br to 1 Al (×3)", 0.0], ["Zr to 4 Al and 1 Zr; Br to 1 Al (×3)", 0.03]], "structure_Å": "Zr1 0.00 0.00 1.52; Br2 -2.44 0.24 2.59; Br3 2.37 0.52 2.40; Br4 0.12 -2.52 2.41; Zr(s) -0.17 0.05 -1.46; Al(s) -0.69 2.58 0.08; Al(s) -2.65 0.57 0.03; Al(s) 2.48 -0.46 -0.27; Al(s) 0.41 -2.58 -0.18"}, "run_times": ["a search for a fragment's poses with the learned potential PET-MAD (88 atoms): 345 s on 16 vCPUs (AMD EPYC).", "relaxations with a learned potential, and not DFT (88 atoms): 23 s on one shared H100.", "rev-vdW-DF2 relaxation of a slab, 6 runs (84 to 88 atoms): 34 to 321 s each on 16 vCPUs (AMD EPYC, Intel Xeon).", "rev-vdW-DF2 single point on a slab, with a search for lower electronic states, 4 runs (84 to 88 atoms): 63 to 416 s each on 16 vCPUs (AMD EPYC, Intel Xeon).", "r²SCAN+rVV10 single point on a slab, with a search for lower electronic states, 2 runs (84 to 88 atoms): 99 to 161 s each on 16 vCPUs (AMD EPYC, Intel Xeon).", "optB88-vdW single point on a slab, with a search for lower electronic states, 2 runs (84 to 88 atoms): 56 to 79 s each on 16 vCPUs (AMD EPYC, Intel Xeon).", "RPBE single point on a slab, with a search for lower electronic states, 2 runs (84 to 88 atoms): 31 to 39 s each on 16 vCPUs (AMD EPYC, Intel Xeon).", "rev-vdW-DF2 force constants of an adsorbate by finite differences in the DFT code (88 atoms): 249 s on 16 vCPUs (AMD EPYC)."]}